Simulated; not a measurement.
{"formula": "In2GaCrCl6", "space_group": "R-3", "property": "magnetic ground state among collinear orders", "method": {"name": "r²SCAN+U+rVV10 (U = 1 eV on Cr)", "program": "dft", "known_error": "On oxides and halides with a U in our tests, it told rightly whether a magnet has a net moment or is an antiferromagnet in 158 of 184, missed measured ordered moments by 0.3 μB on average, and gave an order to 10 of 11 that really have none. Its competing phases and elements may have used any of our builds. Put on one zero, their energies agreed within 0.13 meV per atom in nine of ten, but about one magnetic run in fifty ended in another state."}, "notes": ["The moments are spins alone, and a site's is that within a sphere whose radius is about 0.4 of its atom's shortest bond.", "In our tests on five chlorides and bromides, the gap in r²SCAN with a U was up to 1.5 eV too narrow."], "caution": "Some of these results are doubtful; see the notes after them.", "values": {"magnetic_order": "antiferromagnetic", "kind_of_order_is_decided_in_this_method": true, "net_moment_μB_per_formula_unit": 0.0, "site_moments_μB": {"Cr": [2.74, -2.74]}, "list_of_orders": [{"order": "the ground state's order (spins opposed in 1/3 of the Cr–Cr pairs at 6.78 Å)", "energy_meV_per_magnetic_atom": -1.9}, {"order": "spins opposed in all of the Cr–Cr pairs at 6.78 Å", "energy_meV_per_magnetic_atom": -1.2}, {"order": "spins opposed in 2/3 of the Cr–Cr pairs at 6.78 Å", "energy_meV_per_magnetic_atom": -1.1}, {"order": "parallel spins", "energy_meV_per_magnetic_atom": 0}]}, "structure": {"cell": {"a": 7.622, "c": 15.493}, "sites": [["In", "6c", 0, 0, 0.2529], ["Ga", "3a", 0, 0, 0], ["Cr", "3b", 0, 0, 0.5], ["Cl", "18f", 0.0578, 0.4494, 0.2553]], "relaxed_in": "r²SCAN+U+rVV10 (U = 1 eV on Cr)", "starting_structure": "a calculated one from the Alexandria database"}, "ground_state": {"method": "r²SCAN+U+rVV10", "program": "dft", "energy_above_hull_meV_per_atom": 78}, "notes_on_the_results": {"notes": ["By their coarse meshes of k-points, the list's energies can be several meV off.", "Spins are opposed in 1/3 of the Cr–Cr pairs at 6.78 Å and in 2/3 at 7.62 Å. The spins form alternating (101) layers, 6.1 Å apart. With its spins parallel, the net moment is 3.00 μB per formula unit, which counts the spin outside the spheres too.", "This is the lowest state found from eight collinear starts. The list's distances and energies, per Cr, are from rougher runs with fewer k-points, on the structure relaxed from parallel spins. With the full k-points, and relaxed only where that promised a gain, this state lies 1.8 meV per Cr below parallel spins. Relaxing this order promised next to no gain, so its structure is the one to which the parallel start relaxed. The list leaves out the state without moments, which lies at +3264."]}}